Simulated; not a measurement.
{"formula": "BaRh2(P2O7)2", "space_group": "P-1", "property": "band gap", "method": {"name": "HSE06, without phonons or spin–orbit coupling, but for the values that name the coupling", "program": "dft"}, "notes": ["If this gap lies between the filled and the empty d levels of Rh, excitations within that shell can absorb light far below it.", "HSE06's band edges were sought on its k-mesh, at points where the ground state's bands lie at or near their edges, and where its own levels pointed to a narrower gap. So a place that symmetry doesn't fix is usually taken from those bands, and is only rough.", "Coordinates of k are in the reciprocal axes of the conventional cell."], "structure": {"cell": {"a": 6.181, "b": 6.226, "c": 7.775, "alpha": 97.14, "beta": 101.07, "gamma": 105.72}, "sites": [["Ba", "1a", 0, 0, 0], ["Rh", "2i", 0.3714, 0.6926, 0.2244], ["P", "2i", 0.18, 0.4563, 0.8012], ["P", "2i", 0.4788, 0.2486, 0.3346], ["O", "2i", 0.0658, 0.6966, 0.28], ["O", "2i", 0.2029, 0.6387, 0.9602], ["O", "2i", 0.264, 0.5918, 0.6518], ["O", "2i", 0.3076, 0.3603, 0.2383], ["O", "2i", 0.3262, 0.2988, 0.8442], ["O", "2i", 0.4329, 0.026, 0.2063], ["O", "2i", 0.454, 0.224, 0.5195]], "relaxed_in": "r²SCAN", "starting_structure": "a guess, made by putting other elements into another crystal's structure, and relaxing or resizing it with learned potentials"}, "values": {"band_gap_eV": 3.76, "gap_type": "indirect", "valence_top_at": "zone-boundary point k = (0.5, 0, 0)", "conduction_bottom_at": "zone-boundary point k = (0.5, 0, −0.5)", "least_direct_gap_eV": 3.82, "least_direct_gap_at": "near k = (0.26, 0.01, −0.21)", "band_gap_with_spin_orbit_eV": 3.76}, "ground_state": {"method": "r²SCAN", "program": "dft", "energy_above_hull_meV_per_atom": 0, "band_gap_eV": 2.12, "magnetic_order": "none"}, "notes_on_the_results": {"notes": ["Spin–orbit coupling doesn't change the gap in r²SCAN on this structure, and so is taken not to change HSE06's."], "on_the_method": {"known_error": "In our tests on 13 compounds of Ru, Rh or Os without moments, to which it gave under 2.3 eV, HSE06's gap was always wider than the measured one, by 0.35 eV on average."}}, "run_times": {"this_property": ["HSE06 single point with band energies (21 atoms, 45 k-points, bands at 8 k-points): 50 s on 16 vCPUs (AMD EPYC).", "r²SCAN+SOC single point with band energies (21 atoms, 45 k-points, with a search for the band edges over many further k-points): 33 s on 16 vCPUs (AMD EPYC).", "Together these used 22 vCPU-minutes.", "Of these, the runs added for a study of the band edges with spin–orbit coupling (methods run: r²SCAN+SOC) used 8.8 vCPU-minutes.", "A calculation may also rest on runs that weren't added for it."]}}